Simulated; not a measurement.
{"formula": "NaS2", "space_group": "I-42d", "property": "surface energy and band edges", "of": {"face": "(0 0 1)", "termination": "2 S, with Na at 0.33 Å, 2 S at 0.64 Å and 2 Na at 0.92 Å beneath it as cut"}, "method": {"name": "r²SCAN on a slab, with HSE06 for the band edges that are marked so", "program": "dft", "known_error": "In our tests on ten faces, ionisation energies were on average 0.4 eV off in HSE06 and 0.8 in r²SCAN, and up to 1.1 and 1.7 too low (MgO), and seven faces' affinities 0.3 and 0.4 eV off on average, and up to 0.9 and 1.2; the surface energy is untested."}, "notes": ["The band edges are the crystal's own, and leave out the face's states in the gap.", "The cut breaks 21.6 Na–S (2.84 to 3.53 Å) bonds per nm², for the two new faces together.", "The slab is bare and stoichiometric. A learned potential (PET-OMat) chose its cut and starting positions, from which r²SCAN relaxed it, with its middle held. A reconstruction may have been missed.", "The remaining notes are on the crystal's structure and ground state.", "The gap in r²SCAN is typically 20 to 30% too narrow, by our tests."], "values": {"surface_energy_J_per_m2": 0.29, "ionisation_energy_eV": 5.64, "electron_affinity_eV": 3.36, "ionisation_energy_hse06_eV": 6.11, "electron_affinity_hse06_eV": 3.02, "gap_at_face_eV": 1.76, "filled_surface_states_above_valence_top_eV": 0.52, "tensile_surface_stress_averaged_over_directions_N_per_m": 0.2, "outer_atoms_move_out_from_slab_middle_A": {"S": -0.04}}, "structure": {"cell": {"a": 9.622, "c": 11.714}, "sites": [["Na", "8c", 0, 0, 0.1747], ["Na", "8d", 0.2708, 0.25, 0.125], ["S", "16e", 0.0325, 0.2531, 0.2968], ["S", "16e", 0.1171, 0.6468, 0.6483]], "relaxed_in": "r²SCAN", "starting_structure": "a measured one from the Crystallography Open Database", "slab": {"atoms": 72, "thickness_A": 17.6, "surface_cell": {"a": 9.62, "b": 9.62, "gamma": 90.0}}}, "ground_state": {"method": "r²SCAN", "program": "dft", "energy_above_hull_meV_per_atom": 0, "magnetic_order": "none"}, "notes_on_the_results": {"notes": ["Another cut of this face gives 0.28 J/m²."]}, "run_times": {"this_property": ["The learned potential PET-OMat, first guess at the structure, which DFT may not use (24 atoms): 10 s on 4 vCPUs (AMD EPYC).", "The learned potential PET-OMat, screening and relaxations of candidate slabs, 4 runs (at most 128 atoms): from 2.0 min (1 face) to 8.6 min (13 faces) on 16 vCPUs (AMD EPYC), summing to 15 min.", "r²SCAN relaxation in a fixed cell, 3 runs (48 atoms, 4 k-points, cell with vacuum): from 49 s (5 steps) to 57 s (6 steps) on 4 vCPUs, summing to 2.6 min.", "r²SCAN relaxation in a fixed cell (72 atoms, 4 k-points, cell with vacuum, 7 steps): 2.1 min on 16 vCPUs (Intel Xeon).", "r²SCAN single point, 2 runs (48 atoms, 9 k-points, cell with vacuum): 14 to 15 s each on 16 vCPUs (AMD EPYC).", "r²SCAN single point, 4 runs: from 21 s (24 atoms, 45 k-points) to 76 s (48 atoms, 9 k-points, cell with vacuum) on 4 vCPUs, summing to 2.5 min.", "r²SCAN single point (72 atoms, 6 k-points, cell with vacuum): 4 s on one H100 GPU.", "r²SCAN relaxation in a fixed cell, 4 runs (4 k-points, cell with vacuum): from 28 s (72 atoms, 6 steps) to 1.7 min (120 atoms, 6 steps) on 16 vCPUs (AMD EPYC), summing to 3.1 min.", "r²SCAN single point, 15 runs: from 13 s (48 atoms, 4 k-points, cell with vacuum) to 4.3 min (120 atoms, 28 k-points, cell with vacuum) on 16 vCPUs (AMD EPYC), summing to 20 min.", "r²SCAN single point, 3 runs: from 19 s (24 atoms, 36 k-points) to 36 s (48 atoms, 4 k-points, cell with vacuum) on 4 vCPUs (AMD EPYC), summing to 84 s.", "r²SCAN single point with band energies, 4 runs (cell with vacuum): from 32 s (72 atoms, 9 k-points, bands at 8 k-points) to 3.2 min (120 atoms, 6 k-points, bands at 17 k-points) on 16 vCPUs (AMD EPYC), summing to 5.5 min.", "r²SCAN single point with band energies (24 atoms, 16 k-points, bands at 1 k-point): 11 s on 4 vCPUs (AMD EPYC).", "HSE06 single point with band energies (24 atoms, 16 k-points, bands at 5 k-points): 42 s on 16 vCPUs (AMD EPYC).", "HSE06 single point, 4 runs (cell with vacuum): from 55 s (48 atoms, 4 k-points) to 79 s (72 atoms, 2 k-points) on 16 vCPUs (AMD EPYC), summing to 4.6 min.", "Together these used 14 vCPU-hours and 4 s of an H100.", "These runs were for 7 cuts of its faces together."]}}